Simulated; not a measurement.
{"formula": "Ca2MgTeO6", "space_group": "C2/m", "property": "orbital make-up of the electronic states", "method": {"name": "r²SCAN, with Löwdin's projections of the states", "program": "our DFT code", "known_error": "In our tests on 61 crystals, our DFT code and VASP agreed within 0.05 eV on a centre and 1 point on a share nine times in ten, but another choice of orbitals often changes a share by 10 to 60% of itself, and typically moves a centre by 0.1 eV, or by 0.3 for an early metal's d and 0.7 for a metal's p."}, "notes": ["Our DFT code projects the states on free atoms' orbitals, made orthogonal by Löwdin's method, and our own script averages over energy, so counts and shares are approximate.", "A shell's centre is the mean energy of the middle 80% of its filled states, over all its element's atoms, and its marks are the means around their 10% and 90% points. Its count includes its share of the bonds, so a formally empty shell has one too.", "What a shell has below the lowest energy that is counted, as in the 2s bands of N, O and F, is left out, so its count can be short.", "Energies are from the valence-band top, and states are counted down to −12 eV, or −17 for Te 5s. A shell may have gaps between its marks, so its centre is a mean and needn't be a level. Weight in a distant band can pull a mark far out, and the centre too.", "The shares of the highest filled and the lowest empty state are means over any states that are degenerate with them. Those within 0.3 eV can differ, since a flatter band nearby can outweigh that state.", "The rest of the states lies in shells that aren't named, such as most elements' outer s, or in no orbital, as between the atoms. At the lowest empty state it is so large that the named shells are a poor description. Most metals' empty p shells aren't projected on, so their neighbours' counts and shares take in part of that weight.", "The empty d shell of Ca is projected on for the shares, and not for the counts.", "The d shell of Ca is wide enough to take in part of the neighbours' states, so its weight in the filled states can be too high.", "These states are calculated without spin–orbit coupling, which would split Te 5p.", "The remaining notes are on the crystal's structure and ground state.", "The gap in r²SCAN is typically 20 to 30% too narrow, by our tests."], "values": {"filled_shells": {"Te 5s": {"electrons_per_atom": 0.6, "centre_eV": -8.95, "lower_mark_eV": -9.3, "upper_mark_eV": -8.8}, "Te 5p": {"electrons_per_atom": 1.2, "centre_eV": -5.1, "lower_mark_eV": -5.7, "upper_mark_eV": -4.1}, "O 2p": {"electrons_per_atom": 5.2, "centre_eV": -2.01, "lower_mark_eV": -5.1, "upper_mark_eV": -0.5}}, "shares_within_0.3_eV_of_the_valence_band_top_percent": {"O 2p": 96, "Ca 3d": 2, "the rest": 1}, "shares_within_0.3_eV_of_the_conduction_band_bottom_percent": {"O 2p": 33, "Te 5s": 27, "Ca 3d": 2, "the rest": 38}, "shares_of_the_highest_filled_state_percent": {"O 2p": 96, "Ca 3d": 3, "the rest": 1}, "shares_of_the_lowest_empty_state_percent": {"O 2p": 30, "Te 5s": 26, "Ca 3d": 1, "the rest": 44}}, "structure": {"cell": {"a": 9.478, "b": 5.489, "c": 5.502, "beta": 125.11}, "sites": [["Ca", "4i", 0.249, 0, 0.7338], ["Mg", "2a", 0, 0, 0], ["Te", "2d", 0, 0.5, 0.5], ["O", "4i", 0.2618, 0, 0.1683], ["O", "8j", 0.0517, 0.2562, 0.3126]], "relaxed_in": "r²SCAN", "starting_structure": "a calculated one, made by putting other elements into a structure from the Materials Project or the Crystallography Open Database and relaxing it with the learned potential PET-OMat"}, "ground_state": {"method": "r²SCAN", "program": "our DFT code", "energy_above_hull_meV_per_atom": 19, "magnetic_order": "none"}, "notes_on_the_results": {"notes": ["The remaining notes are on the crystal's structure and ground state.", "The crystal lies 19 meV per atom above another structure of this formula, one from Alexandria in space group P2_1/c."]}, "run_times": {"this_property": ["Our DFT code, r²SCAN single point with density of states, 2 runs (10 atoms, 7×7×7 k-mesh, 14×14×14 k-mesh for the density of states): 29 s each on 16 vCPUs (AMD EPYC).", "Of these, the runs added for the analysis of the shells (methods run: r²SCAN) used 7.7 vCPU-minutes.", "Of these, the runs added for the analysis of the band edges (methods run: r²SCAN) used 7.7 vCPU-minutes.", "A calculation may also rest on runs that weren't added for it."]}}